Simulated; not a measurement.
{"material": "Li2AuGa", "structure_type": "space group F-43m", "space_group": "F-43m (216)", "method": "Plane-wave PAW DFT, on a perfect, fully ordered crystal. r²SCAN, PBEsol and RPBE each relaxed it at 0 K within its space group, and searched its primitive cell for a lower electronic or magnetic state. Each keeps its own lattice. The main method is r²SCAN, whose lattice and moments any further method takes, with no such search. Spin–orbit coupling is left out unless it's named. Each film or square line is a flawless single crystal at 295 K, with the bulk's bands, and with walls that are assumed to scatter every electron diffusely. Grain boundaries, liners, surface states and confinement are left out, so the narrowest widths only show that model's limit. It's solved in the relaxation-time approximation, in which each state takes the transport time of the nearest patch of the Fermi surface in the bulk's full Boltzmann solution for scattering by phonons. A mean is over 192 evenly spread orientations, as for long grains in series.", "lab_check": "This model passed its lab check on elemental metals' films. With diffuse faces the main method differed from 16 measured rises in resistivity of thin single-crystal films, of 6 elemental metals and nearly all from one laboratory, by 39% on average (12 too low), where our limit for passing is 50%, and gave about half of the one magnet's. It differed from 12 less certain values by a factor of 1.5 on average. An earlier study of this model missed a stricter limit on more films. Lines are unchecked. No compound has a firm check.", "conventional_cell_by_method": {"r²SCAN": {"a_A": 6.1713}, "PBEsol": {"a_A": 6.1395}, "RPBE": {"a_A": 6.3134}}, "primitive_cell_in_r²SCAN": {"vectors_A": [[0.0, 3.0856, 3.0856], [3.0856, 0.0, 3.0856], [3.0856, 3.0856, 0.0]], "fractional_sites": [["Li", 0.0, 0.0, 0.0], ["Li", 0.25, 0.25, 0.25], ["Au", 0.5, 0.5, 0.5], ["Ga", 0.75, 0.75, 0.75]]}, "largest_difference_from_a_fuller_solution_on_the_Cartesian_axes_at_5_to_20_nm_percent": {"r²SCAN": 0.4, "PBEsol": 0.5, "RPBE": 0.5, "r²SCAN with spin–orbit coupling": 0.4}, "widths_nm": [2, 3, 4, 5, 7, 10, 15, 20, 30, 50], "mean_resistivity_uohm_cm": {"r²SCAN": {"bulk": 8.52, "film": [27.4, 21.7, 18.7, 16.8, 14.5, 12.7, 11.3, 10.6, 9.83, 9.27], "line": [51.2, 37.2, 30.0, 25.7, 20.8, 17.0, 14.0, 12.6, 11.1, 10.0]}, "PBEsol": {"bulk": 8.19, "film": [26.7, 21.2, 18.2, 16.3, 14.1, 12.4, 10.9, 10.2, 9.48, 8.93], "line": [50.3, 36.4, 29.4, 25.2, 20.3, 16.5, 13.6, 12.2, 10.8, 9.67]}, "RPBE": {"bulk": 10.8, "film": [31.1, 24.9, 21.6, 19.6, 17.1, 15.2, 13.6, 12.9, 12.1, 11.5], "line": [55.9, 41.0, 33.5, 28.9, 23.6, 19.6, 16.5, 15.0, 13.5, 12.3]}, "r²SCAN with spin–orbit coupling": {"bulk": 8.99, "film": [28.3, 22.5, 19.4, 17.5, 15.1, 13.3, 11.8, 11.1, 10.3, 9.75], "line": [52.7, 38.3, 31.0, 26.6, 21.5, 17.6, 14.6, 13.1, 11.6, 10.5]}}, "least_and_most_of_the_orientations_tried_in_r²SCAN_uohm_cm": {"film": {"5 nm": [15.2, 17.8], "10 nm": [12.0, 13.3], "20 nm": [10.2, 10.8]}, "line": {"5 nm": [23.0, 27.1], "10 nm": [15.9, 17.7], "20 nm": [12.1, 13.0]}}, "by_top_face_in_r²SCAN_uohm_cm": {"(001), with the current along [110]": {"film": {"5 nm": 17.8, "10 nm": 13.3, "20 nm": 10.8}, "line": {"5 nm": 26.4, "10 nm": 17.1, "20 nm": 12.6}}, "(001), with the current at right angles to [110]": {"film": {"5 nm": 17.8, "10 nm": 13.3, "20 nm": 10.8}, "line": {"5 nm": 26.3, "10 nm": 17.1, "20 nm": 12.6}}, "(110), with the current along [1-10]": {"film": {"5 nm": 15.2, "10 nm": 12.0, "20 nm": 10.2}, "line": {"5 nm": 26.3, "10 nm": 17.1, "20 nm": 12.6}}, "(110), with the current at right angles to [1-10]": {"film": {"5 nm": 16.7, "10 nm": 12.8, "20 nm": 10.6}, "line": {"5 nm": 27.1, "10 nm": 17.7, "20 nm": 12.9}}, "(111), with the current along [10-1]": {"film": {"5 nm": 17.1, "10 nm": 12.8, "20 nm": 10.5}, "line": {"5 nm": 26.6, "10 nm": 17.3, "20 nm": 12.7}}, "(111), with the current at right angles to [10-1]": {"film": {"5 nm": 17.1, "10 nm": 12.8, "20 nm": 10.5}, "line": {"5 nm": 25.5, "10 nm": 16.8, "20 nm": 12.5}}}, "mean_resistivity_of_a_10_nm_line": {"range_across_methods_as_percent_of_their_mean": 17.0, "over_copper's_in_the_same_functional": {"r²SCAN": 2.09, "PBEsol": 2.06, "RPBE": 2.26, "r²SCAN with spin–orbit coupling": 2.17}}, "mean_resistivity_of_a_5_nm_line": {"range_across_methods_as_percent_of_their_mean": 14.0, "over_copper's_in_the_same_functional": {"r²SCAN": 1.77, "PBEsol": 1.75, "RPBE": 1.87, "r²SCAN with spin–orbit coupling": 1.83}}, "run_times": ["r²SCAN relaxation of the crystal, with a search for lower electronic states, in the DFT code (4 atoms): 24 s on 32 vCPUs (AMD EPYC).", "PBEsol relaxation of the crystal, with a search for lower electronic states, in the DFT code (4 atoms): 15 s on 32 vCPUs (AMD EPYC).", "RPBE relaxation of the crystal, with a search for lower electronic states, in the DFT code (4 atoms): 15 s on 32 vCPUs (AMD EPYC).", "r²SCAN phonons and phonon-limited resistivity, in the DFT code (4 atoms): 492 s on 32 vCPUs (Intel Xeon).", "PBEsol phonons and phonon-limited resistivity, in the DFT code (4 atoms): 116 s on 32 vCPUs (AMD EPYC).", "RPBE phonons and phonon-limited resistivity, in the DFT code (4 atoms): 41 s on one H100.", "r²SCAN with spin–orbit coupling phonons and phonon-limited resistivity, in the DFT code (4 atoms): 740 s on 32 vCPUs (AMD EPYC)."]}